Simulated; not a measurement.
{"formula": "CsScCl3", "space_group": "P6_3/mmc", "property": "Raman spectrum", "method": {"name": "harmonic modes at Γ, from force constants by displacements in r²SCAN+rVV10", "program": "The DFT code, with our own scripts for the modes and their symmetries", "known_error": "In our tests on 8 metals, half of 23 measured Raman lines were met within 2.1%, but three were 13 to 15% off."}, "notes": ["Only a few kinds of bond are examined in naming a mode's motion, so it may also stretch others.", "The lines' areas aren't calculated.", "Scattering by magnons is left out.", "The k-points can move a metal's low modes far: in our tests a denser mesh raised one by half in one metal, and made a large imaginary one real in another.", "The remaining notes are on the crystal's structure and ground state.", "Without a U, r²SCAN+rVV10 can turn an insulating oxide or halide with moments into a metal.", "r²SCAN+rVV10 can give a metal moments that are too large, or that the real one lacks, and can choose the wrong order."], "caution": "Some of these results are doubtful; see the notes after them.", "values": {"lines_allowed_by_symmetry": 5, "strongest_line_cm-1": null, "strongest_line_percent_of_area": null, "strongest_line_efficiency_1e-9_per_cm_per_sr": null, "total_efficiency_1e-9_per_cm_per_sr": null, "lines": [{"frequency_cm-1": 55, "symmetry": "E2g", "kinetic_energy_and_motion": "Cs 98%"}, {"frequency_cm-1": 117, "symmetry": "E2g", "kinetic_energy_and_motion": "Cl 98%"}, {"frequency_cm-1": 160, "symmetry": "E1g", "kinetic_energy_and_motion": "Cl 100%"}, {"frequency_cm-1": 210, "symmetry": "E2g", "kinetic_energy_and_motion": "Cl 100%; stretches Sc–Cl"}, {"frequency_cm-1": 254, "symmetry": "A1g", "kinetic_energy_and_motion": "Cl 100%; stretches Sc–Cl"}], "optical_modes_by_where_symmetry_allows_them": {"Raman": "A1g + E1g + 3E2g", "infrared": "2A2u + 3E1u", "neither Raman nor infrared": "A2g + 2B1g + B1u + 2B2u + 2E2u"}}, "structure": {"cell": {"a": 7.368, "c": 5.904}, "sites": [["Cs", "2c", "1/3", "2/3", 0.25], ["Sc", "2a", 0, 0, 0], ["Cl", "6h", 0.8345, 0.669, 0.25]], "relaxed_in": "r²SCAN+rVV10", "starting_structure": "a measured one from the Crystallography Open Database"}, "ground_state": {"method": "r²SCAN+rVV10", "program": "dft", "energy_above_hull_meV_per_atom": 4, "magnetic_order": "ferromagnetic", "kind_of_order_is_decided_in_this_method": false}, "notes_on_the_results": {"notes": ["In r²SCAN+rVV10 the crystal has no gap, so any laser would be in resonance.", "A separate calculation of its harmonic spectrum, by frozen waves, found no imaginary mode at its own wavevectors."]}, "run_times": {"this_property": ["r²SCAN+rVV10 finite-difference Γ-point phonons with their ground state (10 atoms, 441 k-points, spin-polarised): 12 min on 16 vCPUs (Intel Xeon)."]}}